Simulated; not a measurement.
{"formula": "Co3Al2Si3O12", "space_group": "Ia-3d", "property": "relaxed structure and ground state", "method": {"name": "r²SCAN", "program": "VASP 6.6.1", "in_general": "The crystal is relaxed with density functional theory in VASP, a plane-wave PAW code, using r²SCAN, a meta-GGA functional, with spin. DFT starts from a learned potential's guess (PET-MAD or PET-OMat) where that lies near the starting structure, and from the starting structure too where the guess goes far. A few collinear magnetic orders are tried wherever a moment survives, and the relaxation keeps the starting symmetry unless such an order lowers it. All this is at 0 K, for perfectly ordered crystals, without zero-point energy, spin–orbit coupling, a Hubbard U or long-range dispersion forces. VASP gives the energies, forces and stresses, and our own optimiser moves the atoms and the cell, with the stress corrected for the finite cutoff."}, "values": {"volume_Å3_per_atom": 9.36, "density_g_per_cm3": 4.5, "formation_energy_eV_per_atom": -2.519, "cohesive_energy_eV_per_atom": 5.97, "band_gap_eV": 2.32, "least_direct_gap_eV": 2.32, "magnetic_order": "antiferromagnetic", "net_spin_moment_μB_per_formula_unit": 0.0, "largest_atomic_spin_moment_μB": 2.64}, "structure": {"cell": {"a": 11.442}, "sites": [["Co", "24c", 0.125, 0, 0.25], ["Al", "16a", 0, 0, 0], ["Si", "24d", 0.375, 0, 0.25], ["O", "96h", 0.0337, 0.0516, 0.6528]], "relaxed_in": "r²SCAN", "starting_structure": "a measured one from the Crystallography Open Database", "before_relaxation": {"space_group": "Ia-3d", "cell": {"a": 11.46}, "sites": [["Co", "24c", 0.125, 0, 0.25], ["Al", "16a", 0, 0, 0], ["Si", "24d", 0.375, 0, 0.25], ["O", "96h", 0.0336, 0.0512, 0.6529]]}}, "measured": ["Measured at an unlisted temperature: a = 11.460 Å (Ross et al., American Mineralogist 81, 61, 1996; COD 9001715). The relaxed volume is 0.5% smaller. In the measured cell, the relaxed fractional coordinates put every atom within 0.01 Å of its measured place."], "notes_on_the_results": {"notes": ["Relaxed Co₃Al₂Si₃O₁₂: space group Ia-3d, 80 atoms in the primitive cell, 9.36 Å³ per atom, 4.50 g/cm³", "Neighbours: Co has 8 O (4 at 2.21 and 4 at 2.32 Å). Al has 6 O at 1.89 Å [AlO₆ octahedron]. Si has 4 O at 1.64 Å [SiO₄ tetrahedron, angles 101 to 114°]. O has 1 Si at 1.64 Å, 1 Al at 1.89 Å (Si–O–Al 130°) and 2 Co at 2.21 and 2.32 Å. The shortest Co–Si distance is 2.86 Å, Co–Al 3.20 Å, Al–Si 3.20 Å, Co–Co 3.50 Å and Si–Si 3.50 Å.", "Formation energy: −2.519 eV per atom, from ferromagnetic fcc Co (space group Fm-3m, lower in r²SCAN than its usual form), fcc Al (space group Fm-3m), Si (space group Fd-3m) and O₂ molecules.", "Magnetism: antiferromagnetic, with no net moment. Spins are parallel out to 3.50 Å, and opposed in all of the Co–Co pairs at 5.35 Å and in all at 5.72 Å. The moments within atomic spheres, whose radii are about 0.4 of each atom's shortest bond and so grow with it, are Co ±2.64, O ±0.05 μB. A doubled cell would be over our limit of 80 atoms, so spins that are one cell apart were parallel in every start.", "This is the lowest state found from four collinear starts. On the structure relaxed from parallel spins, rougher runs with fewer k-points give the states these energies in meV per Co, by the share of Co–Co pairs that are opposed: this order (none at 3.50 Å and all at 5.35 Å), −2.4; parallel, 0; half at 3.50 Å and half at 5.35 Å, +0.1; no moments, +2871. With the full k-points, and relaxed only where that promised a gain, this state lies 2.4 meV per Co below parallel spins. Relaxing this order promised next to no gain, so its structure is the one to which the parallel start relaxed. In the list, the state at +2871 is a metal.", "Band gap (r²SCAN): 2.32 eV, direct, at H."]}, "run_times": {"this_calculation": ["The learned potential PET-OMat, first guess at the structure, which DFT may not use (80 atoms): 12 s on 4 vCPUs (Intel Xeon).", "VASP, r²SCAN single point, 4 runs (80 atoms, 2×2×2 k-mesh, light settings): from 32 min to 56 min (spin-polarised) on 4 vCPUs (AMD EPYC), summing to 3.1 h.", "VASP, r²SCAN single point, 3 runs (80 atoms, spin-polarised): from 16 min (2×2×2 k-mesh, light settings) to 47 min (3×3×3 k-mesh) on 16 vCPUs (AMD EPYC), summing to 93 min.", "The learned potential PET-OMat, finite-difference Hessian to precondition DFT's relaxation (80 atoms): 12 s on 4 vCPUs (AMD EPYC).", "VASP, r²SCAN relaxation (80 atoms, 2×2×2 k-mesh, spin-polarised, 5 steps): 91 min on 16 vCPUs (AMD EPYC).", "VASP, r²SCAN single point with band energies (80 atoms, 3×3×3 k-mesh, bands at 57 k-points, spin-polarised): 3.9 h on 16 vCPUs (AMD EPYC).", "Together these used 125 vCPU-hours."]}}